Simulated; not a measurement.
{"title": "First ligand exchange, on amorphous InGaZnO₄ with 6.9 OH per nm²: InEt₃ binds at O–H and loses Et as C₂H₆", "sort": "first ligand exchange", "process": "Steps of this sort occur in a precursor's half-cycle of atomic layer deposition. These molecules and this surface are one of many combinations that were calculated for comparison, and need not be a working process.", "equation": "O–H* + InEt₃ → O–InEt₂* + C₂H₆", "notation": "A star marks what is bound to the surface. Et is ethyl.", "surface": "amorphous InGaZnO₄ with 6.9 OH per nm²", "molecules": ["InEt₃, triethylindium", "C₂H₆, ethane"], "series": [{"series": "on several surfaces: InEt₃ binds at X–H and loses Et as C₂H₆", "what_changes": "the surface", "here": "amorphous InGaZnO₄ with 6.9 OH per nm²"}, {"series": "on amorphous InGaZnO₄ with 6.9 OH per nm²: MEt₃ binds at O–H and loses Et as C₂H₆", "what_changes": "the central atom M", "here": "In"}, {"series": "on amorphous InGaZnO₄ with 6.9 OH per nm²: InL₃ binds at O–H and loses L as HL", "what_changes": "the ligand L", "here": "Et"}], "method": {"slab": "The slab was cut from a glass that the learned potential PET-MAD-S 1.6 quenched from the melt, and that r²SCAN+rVV10 relaxed to zero stress. Its lower part is held, and carries three split water molecules. That potential placed the water, and annealed the slab, and r²SCAN+rVV10 then chose among several forms. This is one patch of 1.2 nm² of one glass, whose sites differ from each other and from other patches'. For this record DFT relaxed all but the 49 held atoms of the slab's 105 (Ga₁₂In₁₂Zn₁₂H₁₄O₅₅), in a periodic cell of 10.83 by 10.76 Å at 88° (1.16 nm²) that is 27.5 Å high. Any DFT that went into making the slab beforehand, as for its lattice constants, was done in our DFT code, another plane-wave PAW code.", "dft": "Plane-wave PAW DFT in VASP 6.6.1, with a cutoff of 500 eV, the Γ point alone, Gaussian smearing of 0.01 eV and a dipole correction. Each gas is one molecule in a box, at the same cutoff. The PAW datasets are VASP's C_GW_new, Ga_d, H_GW, In_d, O_GW_new and Zn_GW, whose projectors are applied in real space on slabs. Structures were converged on r²SCAN+rVV10's own forces, to 0.03 eV/Å unless a doubt says otherwise, by our optimiser, in which a learned potential only chooses the next point. Each energy is then a single point from a fresh start, with its total moment held at a whole number. Where a closed shell on a slab had orbitals that polarise easily, or a narrow gap, a start with opposed moments was tried too, and a triplet if that won, if the gap was narrow or, in r²SCAN+rVV10, if one atom had filled and empty levels close together. A molecule with a small gap was tried at other total moments. Other methods began from r²SCAN+rVV10's moments, and on a slab kept an open shell's total. The lowest state is given, and that search can miss a lower one. The values in HSE06-D3(BJ), rev-vdW-DF2 and RPBE are such single points on r²SCAN+rVV10's structures, and not those methods' own minima or saddles. RPBE has no dispersion term, so can put a state that dispersion binds, as it does a large adsorbed molecule, far too high. Short launches in RPBE start each run, seed its spins, and print the charges of r²SCAN+rVV10's orbitals, which they then hold still. Their energies and forces, of which VASP can warn, aren't used.", "search": "Paths were searched with the potential PET-MAD (PET-MAD-S 1.6, learned from r²SCAN without spin), with D3(BJ) added. From 32 choices of reacting atoms it relaxed 218 poses with the bonds half made, tried to climb from 32 of them to saddles, and drove the bonds from 20 other starts, and found 50 paths, repeats included. The choices were of these sorts: at an OH bonded to one Ga, with that group's own hydrogen; at an OH bonded to two Zn, with that group's own hydrogen; at an OH bonded to one Ga and one In, with that group's own hydrogen; at an OH bonded to one Ga, with the proton of a neighbour, an OH bonded to one Ga; at an OH bonded to two Zn, with the proton of a neighbour, an OH bonded to one In and one Zn; at an OH bonded to one Ga, with the proton of a neighbour, an OH bonded to two Zn; at an OH bonded to one Ga and one In, with the proton of a neighbour, an OH bonded to one Ga and one In; at an OH bonded to one Ga and one In, with that group's own hydrogen, from a start that also touches an OH bonded to two Zn; and 3 more. A second learned potential made 192 further searches for saddles and relaxed 200 poses of the adsorbed gas. 9 of the lowest paths were then tried in DFT. The record gives one that runs downhill from the gas if there is one, and otherwise the lowest, preferring those without side reactions. Each saddle has a negative curvature in DFT, and was followed down on both sides. A lower path, or another reaction altogether, may exist. Any barrier between the gas and the path's start wasn't searched for in DFT.", "zero_point_terms": "They are harmonic, from the vibrations of 14 atoms at and around the reacting bonds, with all the others held. Each is for r²SCAN+rVV10's own states, and needn't suit a method whose value is between others. None is given for a value whose free molecule isn't wholly among those atoms. DFT's are from central differences of 0.03 Å, which soften the turning of an X–H, so that a free H₂'s or HF's reads up to about 200i cm⁻¹. "}, "known_errors": ["This sort of step missed our check against measurements. Against 4 measured apparent activation energies, of silanes with silica's OH and of water with Al–CH₃, with zero-point terms added, r²SCAN+rVV10 was off by 0.27 eV on average (31% of their mean size), and too low in 2. On the same structures the error was 0.26 eV (30%) in HSE06-D3(BJ), 0.28 eV (33%) in rev-vdW-DF2, 0.48 eV (56%) in RPBE. Of 5 differences over 0.3 eV between those cases, r²SCAN+rVV10 had the right sign in 3, and was off by 0.45 eV (55%) on average. One reference was measured in supercritical CO₂, and one is our slope through two measured rates. No barrier of a metal precursor, or on a nitride, was checked. As a rough test of energies, one molecule's ligand exchanges in r²SCAN+rVV10 released this share of a whole cycle's measured heat, which includes the film's condensation: 72% for Al₂O₃. These checks, and any counts of repeated searches, are from calculations in our DFT code, another code. On our DFT code's structures for 81 cases, VASP's barriers and energies differed from that code's by a mean 0.016 eV in r²SCAN+rVV10 (1.4% of their mean size), by 0.009 eV or less in HSE06-D3(BJ) and RPBE (under 1%), and by 0.031 eV in rev-vdW-DF2 (3%). In the 38 quickest of 64 cases that were repeated whole, r²SCAN+rVV10's values differed by a median 0.013 eV (1%). But three of those searches ended with another path or site, and had values up to fourfold, or 1.5 eV, apart.", "In 97 random steps of this kind, searched with one potential, a second search with twice the tries found a path more than 0.1 eV lower, or one with no barrier, in 16, where barriers averaged 0.9 eV. Three slower ones hadn't ended, and neither search can find a mechanism that wasn't among its routes.", "In our DFT code, a finer k-mesh moved barriers and reaction energies by under 0.01 eV on average (under 1%), and by 0.17 eV at most.", "Energies are electronic ones, extrapolated to no smearing, with no zero-point, thermal or entropy terms and no spin–orbit coupling. They hold for this slab and coverage, and the slab's size wasn't varied for this case."], "reacting_bonds": {"site_and_mechanism": "at an OH bonded to one Ga and one In, with that group's own hydrogen, from a start that also touches an O atom bonded to two Ga and one Zn", "bonds_to_form": ["H96–C115", "In106–O82"], "bonds_to_break": ["O82–H96", "In106–C115"], "pairs_that_the_search_drew_together": ["In106–O69"]}, "outcome": "One saddle was found on the path.", "values": [{"quantity": "barrier", "definition": "The energy of the saddle less that of the adsorbed complex. The path itself starts 0.11 eV above the latter, and no barrier between those two was calculated.", "eV": {"r²SCAN+rVV10": 0.4, "HSE06-D3(BJ)": 0.48, "rev-vdW-DF2": 0.31, "RPBE": 0.32}, "agreement": "The slab's 3 methods with dispersion span 0.17 eV, or 42% of r²SCAN+rVV10's value.", "zero_point_term_to_add_eV": {"r²SCAN+rVV10": -0.12}}, {"quantity": "saddle's energy from the gas", "definition": "The energy of the saddle less that of the reactants apart. It's negative where the saddle lies below the gas's level.", "eV": {"r²SCAN+rVV10": -1.17, "HSE06-D3(BJ)": -1.09, "rev-vdW-DF2": -0.97, "RPBE": 0.49}, "agreement": "The slab's 3 methods with dispersion agree on the sign, and span 0.20 eV, or 17% of r²SCAN+rVV10's value. RPBE, without dispersion, has the opposite sign to r²SCAN+rVV10."}, {"quantity": "reverse barrier", "definition": "The energy of the saddle less that of the path's end.", "eV": {"r²SCAN+rVV10": 1.6, "HSE06-D3(BJ)": 1.61, "rev-vdW-DF2": 1.5, "RPBE": 1.49}, "agreement": "The slab's 3 methods with dispersion span 0.11 eV, or 7% of r²SCAN+rVV10's value.", "zero_point_term_to_add_eV": {"r²SCAN+rVV10": -0.15}}, {"quantity": "largest rise", "definition": "Each method's own largest rise from one state to a later one, between the reactants and the products, among the states that it calculated. In r²SCAN+rVV10 it's from the adsorbed complex to the saddle.", "eV": {"r²SCAN+rVV10": 0.4, "HSE06-D3(BJ)": 0.48, "rev-vdW-DF2": 0.31, "RPBE": 0.49}, "agreement": "The slab's 3 methods with dispersion span 0.17 eV, or 42% of r²SCAN+rVV10's value.", "zero_point_term_to_add_eV": {"r²SCAN+rVV10": -0.12}}, {"quantity": "adsorption energy", "definition": "The energy of the adsorbed complex less that of the reactants apart. It's negative where the gas binds, before it reacts. Places near the reacting sites were searched, and DFT also began from the lowest pose of a separate search over the whole face.", "eV": {"r²SCAN+rVV10": -1.57, "HSE06-D3(BJ)": -1.57, "rev-vdW-DF2": -1.27, "RPBE": 0.17}, "agreement": "The slab's 3 methods with dispersion agree on the sign, and span 0.30 eV, or 19% of r²SCAN+rVV10's value. RPBE, without dispersion, has the opposite sign to r²SCAN+rVV10."}, {"quantity": "reaction energy", "definition": "The energy of the products apart less that of the reactants apart. It's negative where the step releases energy. The surface after was relaxed from this path's end, and may not be in its lowest form.", "eV": {"r²SCAN+rVV10": -2.42, "HSE06-D3(BJ)": -2.35, "rev-vdW-DF2": -2.21, "RPBE": -1.37}, "agreement": "The slab's 3 methods with dispersion agree on the sign, and span 0.21 eV, or 9% of r²SCAN+rVV10's value. RPBE, without dispersion, has the same sign as r²SCAN+rVV10."}, {"quantity": "reaction energy to the lowest product found", "definition": "The same equation's energy, to the lowest product of a separate search over sites and conformers, which a learned potential proposed and DFT relaxed. No path to that product was calculated. This case's series take this value. Its route or site, before it relaxed: at an OH bonded to one Ga and one In, with that group's own hydrogen, from a start that also touches an O atom bonded to two Ga and one Zn. In it O69 is bonded to Zn73, Ga81, Ga84 and In106; O82 is bonded to Ga84, In63 and In106; In106 is bonded to O82, C122, C108 and O69.", "eV": {"r²SCAN+rVV10": -2.51, "HSE06-D3(BJ)": -2.44, "rev-vdW-DF2": -2.3, "RPBE": -1.39}, "agreement": "The slab's 3 methods with dispersion agree on the sign, and span 0.21 eV, or 8% of r²SCAN+rVV10's value. RPBE, without dispersion, has the same sign as r²SCAN+rVV10."}, {"quantity": "reaction energy before anything leaves", "definition": "The energy of the path's end less that of the reactants apart.", "eV": {"r²SCAN+rVV10": -2.77, "HSE06-D3(BJ)": -2.7, "rev-vdW-DF2": -2.47, "RPBE": -1.0}, "agreement": "The slab's 3 methods with dispersion agree on the sign, and span 0.30 eV, or 11% of r²SCAN+rVV10's value. RPBE, without dispersion, has the same sign as r²SCAN+rVV10."}, {"quantity": "desorption energy of what leaves", "definition": "The energy of the products apart less that of the path's end. It includes the surface's relaxation afterwards, and no barrier to it was searched for.", "eV": {"r²SCAN+rVV10": 0.35, "HSE06-D3(BJ)": 0.35, "rev-vdW-DF2": 0.26, "RPBE": -0.37}, "agreement": "The slab's 3 methods with dispersion agree on the sign, and span 0.09 eV, or 26% of r²SCAN+rVV10's value. RPBE, without dispersion, has the opposite sign to r²SCAN+rVV10."}], "rate_constants": {"about": "log₁₀ of rates in s⁻¹ over one saddle at one site, by harmonic transition-state theory. Each takes its method's energies, and r²SCAN+rVV10's quantum vibrations of the atoms that the zero-point terms cover, with those under 50 cm⁻¹ raised to that. The spread is that of the methods with dispersion. It isn't the whole error, since tunnelling, other paths, anharmonic motion and the other atoms' entropy are left out. None is given where a barrier is too low for the theory, or from a molecule that the method binds by under 3kT. They haven't been checked against measurements, and aren't rates of growth or etching.", "tables": [{"of": "From the adsorbed complex over the saddle. The molecule can desorb instead, so this doesn't rank gases by how readily they react.", "rates": [{"celsius": 100, "log10_per_second": {"r²SCAN+rVV10": 8.6, "HSE06-D3(BJ)": 7.5, "rev-vdW-DF2": 9.9, "RPBE": null}, "spread_in_decades": 2.4}, {"celsius": 200, "log10_per_second": {"r²SCAN+rVV10": 9.4, "HSE06-D3(BJ)": 8.6, "rev-vdW-DF2": 10.4, "RPBE": null}, "spread_in_decades": 1.8}, {"celsius": 300, "log10_per_second": {"r²SCAN+rVV10": 9.9, "HSE06-D3(BJ)": 9.3, "rev-vdW-DF2": 10.8, "RPBE": null}, "spread_in_decades": 1.5}, {"celsius": 400, "log10_per_second": {"r²SCAN+rVV10": 10.3, "HSE06-D3(BJ)": 9.7, "rev-vdW-DF2": 11.0, "RPBE": null}, "spread_in_decades": 1.3}]}, {"of": "Backwards from the path's end over the saddle. The molecule can desorb instead, so this doesn't rank gases by how readily they react.", "rates": [{"celsius": 100, "log10_per_second": {"r²SCAN+rVV10": -7.2, "HSE06-D3(BJ)": -7.4, "rev-vdW-DF2": -5.9, "RPBE": null}, "spread_in_decades": 1.5}, {"celsius": 200, "log10_per_second": {"r²SCAN+rVV10": -3.0, "HSE06-D3(BJ)": -3.2, "rev-vdW-DF2": -2.0, "RPBE": null}, "spread_in_decades": 1.2}, {"celsius": 300, "log10_per_second": {"r²SCAN+rVV10": -0.3, "HSE06-D3(BJ)": -0.4, "rev-vdW-DF2": 0.5, "RPBE": null}, "spread_in_decades": 0.9}, {"celsius": 400, "log10_per_second": {"r²SCAN+rVV10": 1.6, "HSE06-D3(BJ)": 1.5, "rev-vdW-DF2": 2.3, "RPBE": null}, "spread_in_decades": 0.8}]}]}, "notes": ["HSE06-D3(BJ)'s exact exchange is on VASP's coarser grid (PRECFOCK = Fast). "], "states": {"about": "All of these are r²SCAN+rVV10's, unless a key names another method. An atom's number is its place in the cell, and a bonded neighbour is any atom within about 1.3 times the sum of the covalent radii, which at a saddle can be a mere contact. Energies count from the surface before the step, with any arriving gas far away. An imaginary wavenumber is from DFT's curvature along a direction that the optimiser's model gave, so its size is roughly a lower limit. Stiff vibrations are the harmonic ones above 1300 cm⁻¹, of the atoms around the reacting bonds alone. A slab's gap and edges are those of the whole thin slab at its k-points, surface states and underside included, so they aren't the material's own. Where a molecule has no bound empty level, its LUMO is a state of its box. The dipole is the whole cell's, and is positive where its positive end is on top. Bader's charges are from VASP's smooth valence density, in basins that critic2 found, and in tests lay up to 0.23 e from those of our DFT code (about 6% of Si's, and 10% of H's). ", "in_order": [{"state": "the surface before the step", "is": "a minimum", "lengths_Å": {"O82–H96": 0.96}, "stiff_vibrations_per_cm": [3811], "bonded_neighbours_Å": {"O69": "Zn73 1.88, Ga81 1.91, Ga84 1.94", "O82": "H96 0.96, Ga84 1.95, In63 2.11", "H96": "O82 0.96"}, "bader_charges_e": {"O69": -1.25, "O82": -1.3, "H96": 0.66}, "gap_eV": {"r²SCAN+rVV10": 1.87, "HSE06-D3(BJ)": 3.01}, "band_edges_from_the_vacuum_eV": {"r²SCAN+rVV10": {"highest_filled": -5.86, "lowest_empty": -3.99}, "HSE06-D3(BJ)": {"highest_filled": -6.69, "lowest_empty": -3.68}}, "dipole_e_Å": -0.34}, {"state": "the arriving gas", "is": "a molecule of InC₆H₁₅", "lengths_Å": {"In106–C115": 2.19}, "stiff_vibrations_per_cm": [1441, 3009, 3048], "bonded_neighbours_Å": {"In106": "C122 2.19, C115 2.19, C108 2.19", "C115": "H120 1.10, H119 1.10, C114 1.53, In106 2.19"}, "bader_charges_e": {"In106": 1.14, "C115": -0.26}, "homo_lumo_gap_eV": {"r²SCAN+rVV10": 4.09, "HSE06-D3(BJ)": 4.74}}, {"state": "the adsorbed complex", "is": "a minimum off the path, the lowest that was found with the gas whole, which may lie at another site", "energy_eV": -1.57, "lengths_Å": {"In106–C115": 2.2, "In106–O66": 2.29, "In106–Ga81": 3.6}, "stiff_vibrations_per_cm": [1448, 3015, 3058, 3702], "bonded_neighbours_Å": {"O66": "H102 0.98, Ga81 1.82, In106 2.29", "Ga81": "O66 1.82, O79 1.84, O67 1.85, O69 1.89", "In106": "C122 2.20, C115 2.20, C108 2.22, O66 2.29", "C115": "H119 1.10, H120 1.10, C114 1.53, In106 2.20"}, "bader_charges_e": {"O66": -1.32, "Ga81": 1.88, "In106": 1.25, "C115": -0.25, "sum over the atoms from the gas": -0.04}, "gap_eV": {"r²SCAN+rVV10": 1.14, "HSE06-D3(BJ)": 1.97}, "dipole_e_Å": -0.47, "other_bonds_since_the_reactants": "O66–In106 formed"}, {"state": "the path's start", "is": "a minimum", "energy_eV": -1.46, "lengths_Å": {"H96–C115": 1.97, "In106–O82": 3.29, "O82–H96": 0.98, "In106–C115": 2.26, "In106–O69": 2.31}}, {"state": "the saddle", "is": "a saddle", "energy_eV": -1.17, "lengths_Å": {"H96–C115": 1.4, "In106–O82": 3.07, "O82–H96": 1.23, "In106–C115": 2.45, "In106–O69": 2.21}, "angles_deg": {"O82–H96–C115": 163, "In106–C115–H96": 67, "H96–O82–In106": 41, "C115–In106–O82": 55}, "imaginary_wavenumber_per_cm": 1043, "stiff_vibrations_per_cm": [1413, 1555, 2973, 3015], "bonded_neighbours_Å": {"O69": "Zn73 1.93, Ga81 1.95, Ga84 2.07, In106 2.21", "O82": "H96 1.23, Ga84 1.87, In63 2.06", "H96": "O82 1.23, C115 1.40", "In106": "C122 2.18, C108 2.18, C115 2.45, O69 2.21", "C115": "H119 1.10, H120 1.10, H96 1.40, C114 1.53, In106 2.45"}, "bader_charges_e": {"O69": -1.29, "O82": -1.24, "H96": 0.44, "In106": 1.32, "C115": -0.37}, "gap_eV": {"r²SCAN+rVV10": 1.75, "HSE06-D3(BJ)": 2.62}, "dipole_e_Å": -0.24}, {"state": "the path's end", "is": "a minimum", "energy_eV": -2.77, "lengths_Å": {"H96–C115": 1.1, "In106–O82": 2.17, "O82–H96": 2.74, "In106–C115": 4.29, "In106–O69": 2.24}, "stiff_vibrations_per_cm": [1399, 1488, 1493, 3019, 3084, 3101], "bonded_neighbours_Å": {"O69": "Zn73 1.91, Ga81 1.94, Ga84 2.07, In106 2.24", "O82": "Ga84 1.89, In63 2.07, In106 2.17", "H96": "C115 1.10", "In106": "C108 2.16, C122 2.18, O82 2.17, O69 2.24", "C115": "H120 1.09, H119 1.09, H96 1.10, C114 1.52"}, "bader_charges_e": {"O69": -1.29, "O82": -1.28, "H96": -0.06, "In106": 1.38, "C115": 0.12}, "gap_eV": {"r²SCAN+rVV10": 1.85, "HSE06-D3(BJ)": 2.69}, "dipole_e_Å": -0.25}, {"state": "the surface after the step", "is": "a minimum", "lengths_Å": {"In106–O82": 2.16, "In106–O69": 2.24}, "bonded_neighbours_Å": {"O69": "Zn73 1.91, Ga81 1.94, Ga84 2.10, In106 2.24", "O82": "Ga84 1.88, In63 2.06, In106 2.16", "In106": "C108 2.16, C122 2.17, O82 2.16, O69 2.24"}, "bader_charges_e": {"O69": -1.29, "O82": -1.28, "In106": 1.37}, "gap_eV": {"r²SCAN+rVV10": 1.84, "HSE06-D3(BJ)": 2.72}, "band_edges_from_the_vacuum_eV": {"r²SCAN+rVV10": {"highest_filled": -5.68, "lowest_empty": -3.84}, "HSE06-D3(BJ)": {"highest_filled": -6.25, "lowest_empty": -3.52}}, "dipole_e_Å": -0.24}, {"state": "the leaving gas", "is": "a molecule of C₂H₆", "lengths_Å": {"H96–C115": 1.09}, "stiff_vibrations_per_cm": [1403, 1495, 1497, 3023, 3089, 3093], "bonded_neighbours_Å": {"H96": "C115 1.09", "C115": "H120 1.09, H119 1.09, H96 1.09, C114 1.52"}, "bader_charges_e": {"H96": -0.07, "C115": 0.11}, "homo_lumo_gap_eV": {"r²SCAN+rVV10": 8.34, "HSE06-D3(BJ)": 8.75}}]}, "structures": {"about": "Positions in Å of the reacting groups and the atoms that hold them, with the vacuum along +z. The slab is periodic in its plane, so two bonded atoms may be printed a cell apart. The minima and saddles are r²SCAN+rVV10's.", "the path's start": "In63 12.37 2.55 16.11; O69 10.23 6.66 17.04; Zn73 10.27 8.42 16.25; Ga81 8.40 6.37 16.49; O82 11.83 4.29 17.14; Ga84 11.02 5.32 15.74; H96 11.45 4.36 18.05; In106 10.75 6.54 19.29; C107 8.37 8.72 19.81; C108 8.92 7.36 20.20; H109 7.47 8.99 20.38; H110 8.08 8.74 18.75; H111 9.10 9.52 19.98; H112 8.16 6.59 20.03; H113 9.13 7.34 21.28; C114 9.21 3.72 19.06; C115 10.44 4.35 19.73; H116 9.41 3.45 18.02; H117 8.89 2.80 19.57; H118 8.35 4.40 19.06; H119 11.29 3.66 19.72; H120 10.23 4.49 20.80; C121 13.82 6.66 18.45; C122 12.71 7.51 19.07; H123 14.00 5.75 19.03; H124 13.56 6.35 17.43; H125 14.77 7.20 18.39; H126 12.54 8.42 18.48; H127 13.01 7.86 20.06", "the saddle": "In63 12.37 2.57 16.15; O69 10.25 6.67 17.05; Zn73 10.27 8.39 16.20; Ga81 8.41 6.36 16.48; O82 11.76 4.25 17.16; Ga84 11.05 5.26 15.75; H96 11.26 4.35 18.29; In106 10.93 6.46 19.14; C107 8.54 8.40 19.90; C108 9.15 7.05 20.26; H109 7.66 8.63 20.52; H110 8.18 8.42 18.87; H111 9.25 9.22 20.05; H112 8.42 6.25 20.10; H113 9.42 7.02 21.32; C114 9.29 3.45 19.00; C115 10.61 4.05 19.49; H116 9.44 2.95 18.04; H117 8.89 2.71 19.70; H118 8.52 4.21 18.86; H119 11.37 3.27 19.66; H120 10.47 4.48 20.49; C121 14.00 6.34 18.27; C122 12.98 7.19 19.02; H123 14.12 5.35 18.73; H124 13.71 6.18 17.23; H125 14.99 6.81 18.26; H126 12.89 8.18 18.56; H127 13.31 7.37 20.05", "the path's end": "In63 12.31 2.61 16.17; O69 10.30 6.68 17.01; Zn73 10.28 8.40 16.20; Ga81 8.45 6.37 16.51; O82 11.69 4.30 17.17; Ga84 11.03 5.27 15.68; H96 9.76 2.67 18.22; In106 11.40 5.78 18.74; C107 9.18 6.88 20.48; C108 9.68 5.51 20.02; H109 8.27 6.79 21.08; H110 8.92 7.51 19.62; H111 9.92 7.42 21.07; H112 8.91 5.00 19.43; H113 9.92 4.87 20.88; C114 7.63 2.28 18.34; C115 9.04 2.19 18.90; H116 7.52 1.73 17.39; H117 6.89 1.85 19.03; H118 7.33 3.31 18.15; H119 9.36 1.16 19.05; H120 9.11 2.70 19.86; C121 14.39 6.28 17.88; C122 13.27 6.89 18.72; H123 14.77 5.35 18.34; H124 14.06 6.05 16.86; H125 15.25 6.95 17.79; H126 12.99 7.88 18.33; H127 13.60 7.06 19.75"}, "run_times": ["search for the step's paths with the learned potential PET-MAD and D3(BJ) (127 atoms): 3,589 s on 16 vCPUs (Intel Xeon).", "first guesses at the step's saddles with the learned potential PET-MAD and D3(BJ) (127 atoms): 559 s on 16 vCPUs (AMD EPYC).", "searches for saddles and their ends with a learned potential, and not DFT, 3 runs (127 atoms): 56 to 146 s each on one shared H100.", "turning groups about their bonds, with no energies: 3 s on 4 vCPUs (AMD EPYC).", "relaxations with a learned potential, and not DFT, 2 runs (119 to 127 atoms): 34 to 61 s each on one shared H100.", "checks of the proposed structures with the learned potential PET-MAD and D3(BJ), 2 runs (127 atoms): 46 to 161 s each on 8 vCPUs (AMD EPYC).", "r²SCAN+rVV10 relaxation in VASP, with the learned potential PET-MAD choosing the steps, 12 runs (105 to 127 atoms): 822 to 10,308 s each on 32 vCPUs (AMD EPYC, Intel Xeon).", "r²SCAN+rVV10 single point in VASP, after a rough start in RPBE, 14 runs (105 to 127 atoms): 541 to 9,591 s each on 32 vCPUs (AMD EPYC, Intel Xeon).", "r²SCAN+rVV10 relaxation of a molecule in VASP, with the learned potential PET-MAD choosing the steps, 3 runs (8 to 22 atoms): 123 to 4,050 s each on 8 vCPUs (AMD EPYC).", "r²SCAN+rVV10 single point of a molecule in VASP, after a rough start in RPBE, 3 runs (8 to 22 atoms): 134 to 232 s each on 8 vCPUs (AMD EPYC).", "r²SCAN+rVV10 search for saddles and their ends in VASP, with the learned potential PET-MAD choosing the steps (127 atoms): 23,102 s on 32 vCPUs (AMD EPYC).", "search for the lowest product with the learned potential PET-MAD and D3(BJ) (127 atoms): 811 s on 16 vCPUs (AMD EPYC).", "rev-vdW-DF2 single point in VASP, after a rough start in RPBE, 6 runs (105 to 127 atoms): 533 to 743 s each on 16 vCPUs (AMD EPYC, Intel Xeon).", "RPBE single point in VASP, after a rough start in RPBE, 6 runs (105 to 127 atoms): 527 to 589 s each on 16 vCPUs (AMD EPYC).", "HSE06-D3(BJ) single point in VASP, after a rough start in RPBE, 6 runs (105 to 127 atoms): 964 to 3,391 s each on 32 vCPUs (AMD EPYC, Intel Xeon).", "rev-vdW-DF2 single point of a molecule in VASP, after a rough start in RPBE, 2 runs (8 to 22 atoms): 46 to 4,279 s each on 8 vCPUs (AMD EPYC).", "RPBE single point of a molecule in VASP, after a rough start in RPBE, 2 runs (8 to 22 atoms): 42 to 1,966 s each on 8 vCPUs (AMD EPYC, Intel Xeon).", "HSE06-D3(BJ) single point of a molecule in VASP, after a rough start in RPBE, 2 runs (8 to 22 atoms): 57 to 99 s each on 8 vCPUs (AMD EPYC).", "r²SCAN+rVV10 force constants by finite differences in VASP, 5 runs (105 to 127 atoms): 8,614 to 14,877 s each on 32 vCPUs (AMD EPYC, Intel Xeon).", "r²SCAN+rVV10 force constants by finite differences in VASP, 2 runs (8 to 22 atoms): 2,114 to 3,053 s each on 8 vCPUs (AMD EPYC)."]}